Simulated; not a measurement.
{"formula": "Rb", "space_group": "Im-3m", "property": "relaxed structure and ground state", "method": {"name": "r²SCAN+D4", "program": "dft", "in_general": "The crystal is relaxed with density functional theory in a plane-wave PAW code, using r²SCAN+D4, with spin. That is r²SCAN, a meta-GGA functional, with the D4 correction for dispersion forces. DFT starts from a learned potential's guess (PET-MAD or PET-OMat) where that lies near the starting structure, and from the starting structure too where the guess goes far. A few collinear magnetic orders are tried wherever a moment survives, and the relaxation keeps the starting symmetry unless such an order lowers it. All this is at 0 K, for perfectly ordered crystals, without zero-point energy, spin–orbit coupling or a Hubbard U. D4 adds an attraction between pairs of atoms, whose strength goes by their elements, their numbers of neighbours and their estimated charges, and a term for triples. For many elements the pairs' strength can change abruptly with the number of neighbours, which put steps of up to 40 meV per atom in the energies of their measured crystals as we scaled the cells. Such steps turned up with Be, Na, Mg, K, Ca, Cr, Mn, Fe, Co, Ni, Rb, Sr, Tc, Ru, Pd, In, Sn, Cs, Ba, Eu, Re, Os, Tl and Pb, though seldom with some of them. Smaller ones, of up to about 7 meV per atom, also turned up with some of the other elements, most often Mo and W."}, "notes": ["The dispersion term of r²SCAN+D4 can change abruptly with an atom's number of neighbours. As we scaled measured crystals' cells, this put steps of up to 11 meV per atom in the energies of some with Rb. We didn't check this crystal or its elements' references for such a step. One could make its cell and energy wrong."], "structure": {"cell": {"a": 5.721}, "sites": [["Rb", "2a", 0, 0, 0]], "relaxed_in": "r²SCAN+D4", "starting_structure": "a measured one from the Crystallography Open Database", "before_relaxation": {"space_group": "Im-3m", "cell": {"a": 5.609}, "sites": [["Rb", "2a", 0, 0, 0]]}}, "values": {"volume_Å3_per_atom": 93.61, "density_g_per_cm3": 1.52, "formation_energy_eV_per_atom": 0.0, "band_gap_eV": 0.0, "magnetic_order": "none"}, "measured": ["Measured at 77 K: a = 5.609 Å (Kelly and Pearson, Canadian Journal of Physics, 1955; COD 9012877). The relaxed volume is 6.1% larger."], "notes_on_the_results": {"notes": ["Relaxed Rb: space group Im-3m, 1 atom in the primitive cell, 93.61 Å³ per atom, 1.52 g/cm³", "Neighbours: Rb has 8 Rb at 4.95 Å [cube].", "Formation energy: 0.000 eV per atom, from bcc Rb (space group Im-3m).", "Magnetism: no moments survive from a start with parallel spins. The first, coarse run had moments, which died in the relaxation.", "Band gap (r²SCAN+D4): none, so it is a metal. The density of states at the Fermi level, averaged over about 0.1 eV, is 0.84 per eV per atom."]}, "run_times": {"this_calculation": ["r²SCAN+D4 single point (1 atom, 5×5×5 k-mesh, spin-polarised): 2 s on 4 vCPUs (AMD EPYC).", "r²SCAN+D4 relaxation, 3 runs (1 atom, 2 steps): from 4 s (14×14×14 k-mesh) to 8 s (10×10×10 k-mesh, spin-polarised) on 4 vCPUs (AMD EPYC), summing to 20 s.", "r²SCAN+D4 single point with band energies (1 atom, 8×8×8 k-mesh, bands at 96 k-points): 2 s on 4 vCPUs (AMD EPYC).", "Together these used 96 vCPU-seconds."]}}